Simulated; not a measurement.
{"series": "Scattering at the faces of Rh (fcc), with one adsorbed C in the cell", "what_changes": "the face", "about": "These values are gathered from the members' own records, and the series may have further members that aren't given here. A pair of members is compared in the methods that have both. The methods disagree on it if two put it in opposite orders, each by more than any stated margin, and it's otherwise too close to tell if one is within that margin. Signs are counted likewise. A percentage is null where the mean size is within the margin. Agreement between methods doesn't show that they're right.", "quantities": [{"quantity": "the defect's cross-section, in Å²", "methods_and_checks": ["Plane-wave PAW DFT in the DFT code gave the probabilities with which the face reflects each Bloch state at the Fermi level of a half-infinite crystal into each other one. Boltzmann's equation then gave what that costs a current along the face, with the crystal's own band velocities and one mean free path for all states. Nothing is fitted. Structures were relaxed in r²SCAN (with rVV10 under a sheet), in cells about 1 nm wide, but for steps and ordered layers. A learned potential first relaxed any defects and roughness, and annealed or melted any cover that was laid at random, which may have ordered. All methods share those structures. Faces and their endings were chosen by their geometry, and not by their energies. drift_lost is 0 for a face that keeps every electron's velocity along it, and 1 for a diffuse one, and it passes 1 where electrons are turned back. One minus it is the specularity that gives a thick film the same resistivity under Fuchs' boundary condition on this crystal's own Fermi surface. That isn't the one that the free-electron formula would fit, nor the share that keeps its wavevector. The added resistivity times the thickness is for one such face on a film that is much thicker than the mean free path, and doesn't depend on that path. Both are means over the current's directions in the face, unless one is named. A point defect's cross-section is the rise in drift_lost over the flat bare face's, times the area for each defect. The atoms are frozen. Left out are roughness on scales beyond the cell, any conduction by surface states or by a covering layer itself, collisions while an electron lingers at the face, and a thin film's own quantised bands. This method missed its lab check. The main method differed from 14 measured rises in resistivity of thin single-crystal films, of 6 elemental metals, by a factor of 1.8 on average (all too low), with a guessed roughness or cover and the other face diffuse. In the one magnet it was over fourfold too low. It differed from 12 measured effects of covering or roughening a face by a factor of 2.0 on average, and on differences between one metal's covers did hardly better than predicting none. Nearly all of those measurements are from one laboratory. No compound has a firm check. Earlier calculations of scattering at faces missed too. For adsorbates in eight small cells, a cutoff of 570 eV, a thicker slab and a denser self-consistent mesh each moved drift_lost by at most 1.5%, four times the summed k-points by at most 3% (but one bare face's by 7%), and a deeper and finer relaxation by at most 6%. Cells 1.5 times as wide moved it by at most 3% for four rough faces and by +13% for an oxidised one, and raised four lone adsorbates' cross-sections by 0 to 23%. A smearing of 0.2 eV can itself change a face's reflections. Quantum wave packets, in tight-binding models fitted to DFT, were run on wide unrelaxed films 4 to 10 nm thick, with a lifetime of 15 fs. Their rise over the bulk's resistivity was the following multiple of this model's for the same finite film: 1.07 to 1.4 for rough Cu(111) and Cu(100), 1.4 to 1.6 for rough Rh(111), 1.6 to 2.4 for rough Mo(100), 0.8 to 0.9 for flat Cu(111), 1.2 to 1.3 for flat Rh(111), and 1.6 to 1.9 for flat Mo(100). On flat Cu(100) they gave a rise of 2 to 4%, where this model gives under 0.5%."], "members": [{"member": "Rh(111)", "note": "It has one in each 100 Å².", "r²SCAN": 15.0, "PBEsol": 14.7, "LAK": 15.7}, {"member": "Rh(100)", "note": "It has one in each 116 Å².", "r²SCAN": 15.2, "PBEsol": 16.1, "LAK": 14.2}, {"member": "Rh(110)", "note": "It has one in each 123 Å².", "r²SCAN": 13.7, "PBEsol": 15.6, "LAK": 12.7}], "agreement": {"margin": 1.5, "all methods": {"on_each_member's_sign": {"agree": 3, "disagree": 0}, "on_each_pair's_order": {"agree": 0, "disagree": 0, "too_close_to_tell": 3}}, "PBEsol against r²SCAN": {"on_each_member's_sign": {"agree": 3, "disagree": 0}, "on_each_pair's_order": {"agree": 0, "disagree": 0, "too_close_to_tell": 3}, "mean_difference": 0.833, "mean_absolute_difference_as_percent_of_the_mean_size": 7.1, "mean_absolute_difference_in_changes_between_members_as_percent_of_their_mean_size": null}, "LAK against r²SCAN": {"on_each_member's_sign": {"agree": 3, "disagree": 0}, "on_each_pair's_order": {"agree": 0, "disagree": 0, "too_close_to_tell": 3}, "mean_difference": -0.433, "mean_absolute_difference_as_percent_of_the_mean_size": 6.2, "mean_absolute_difference_in_changes_between_members_as_percent_of_their_mean_size": null}}}, {"quantity": "the rise in resistivity times thickness for one defect on each nm², in µΩ cm nm", "methods_and_checks": ["Plane-wave PAW DFT in the DFT code gave the probabilities with which the face reflects each Bloch state at the Fermi level of a half-infinite crystal into each other one. Boltzmann's equation then gave what that costs a current along the face, with the crystal's own band velocities and one mean free path for all states. Nothing is fitted. Structures were relaxed in r²SCAN (with rVV10 under a sheet), in cells about 1 nm wide, but for steps and ordered layers. A learned potential first relaxed any defects and roughness, and annealed or melted any cover that was laid at random, which may have ordered. All methods share those structures. Faces and their endings were chosen by their geometry, and not by their energies. drift_lost is 0 for a face that keeps every electron's velocity along it, and 1 for a diffuse one, and it passes 1 where electrons are turned back. One minus it is the specularity that gives a thick film the same resistivity under Fuchs' boundary condition on this crystal's own Fermi surface. That isn't the one that the free-electron formula would fit, nor the share that keeps its wavevector. The added resistivity times the thickness is for one such face on a film that is much thicker than the mean free path, and doesn't depend on that path. Both are means over the current's directions in the face, unless one is named. A point defect's cross-section is the rise in drift_lost over the flat bare face's, times the area for each defect. The atoms are frozen. Left out are roughness on scales beyond the cell, any conduction by surface states or by a covering layer itself, collisions while an electron lingers at the face, and a thin film's own quantised bands. This method missed its lab check. The main method differed from 14 measured rises in resistivity of thin single-crystal films, of 6 elemental metals, by a factor of 1.8 on average (all too low), with a guessed roughness or cover and the other face diffuse. In the one magnet it was over fourfold too low. It differed from 12 measured effects of covering or roughening a face by a factor of 2.0 on average, and on differences between one metal's covers did hardly better than predicting none. Nearly all of those measurements are from one laboratory. No compound has a firm check. Earlier calculations of scattering at faces missed too. For adsorbates in eight small cells, a cutoff of 570 eV, a thicker slab and a denser self-consistent mesh each moved drift_lost by at most 1.5%, four times the summed k-points by at most 3% (but one bare face's by 7%), and a deeper and finer relaxation by at most 6%. Cells 1.5 times as wide moved it by at most 3% for four rough faces and by +13% for an oxidised one, and raised four lone adsorbates' cross-sections by 0 to 23%. A smearing of 0.2 eV can itself change a face's reflections. Quantum wave packets, in tight-binding models fitted to DFT, were run on wide unrelaxed films 4 to 10 nm thick, with a lifetime of 15 fs. Their rise over the bulk's resistivity was the following multiple of this model's for the same finite film: 1.07 to 1.4 for rough Cu(111) and Cu(100), 1.4 to 1.6 for rough Rh(111), 1.6 to 2.4 for rough Mo(100), 0.8 to 0.9 for flat Cu(111), 1.2 to 1.3 for flat Rh(111), and 1.6 to 1.9 for flat Mo(100). On flat Cu(100) they gave a rise of 2 to 4%, where this model gives under 0.5%."], "members": [{"member": "Rh(111)", "note": "It has one in each 100 Å².", "r²SCAN": 0.78, "PBEsol": 0.77, "LAK": 0.81}, {"member": "Rh(100)", "note": "It has one in each 116 Å².", "r²SCAN": 1.01, "PBEsol": 1.08, "LAK": 0.94}, {"member": "Rh(110)", "note": "It has one in each 123 Å².", "r²SCAN": 0.82, "PBEsol": 0.94, "LAK": 0.75}], "agreement": {"margin": 0.2, "all methods": {"on_each_member's_sign": {"agree": 3, "disagree": 0}, "on_each_pair's_order": {"agree": 0, "disagree": 0, "too_close_to_tell": 3}}, "PBEsol against r²SCAN": {"on_each_member's_sign": {"agree": 3, "disagree": 0}, "on_each_pair's_order": {"agree": 1, "disagree": 0, "too_close_to_tell": 2}, "mean_difference": 0.06, "mean_absolute_difference_as_percent_of_the_mean_size": 7.7, "mean_absolute_difference_in_changes_between_members_as_percent_of_their_mean_size": null}, "LAK against r²SCAN": {"on_each_member's_sign": {"agree": 3, "disagree": 0}, "on_each_pair's_order": {"agree": 0, "disagree": 0, "too_close_to_tell": 3}, "mean_difference": -0.0367, "mean_absolute_difference_as_percent_of_the_mean_size": 6.5, "mean_absolute_difference_in_changes_between_members_as_percent_of_their_mean_size": null}}}]}